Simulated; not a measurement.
{"property": "capture of carriers at a defect's level", "host": "wurtzite GaN", "formula": "GaN", "space_group": "P6_3mc", "defect": "Be on a site of Ga next to In on a site of Ga", "symbol": "Be_Ga–In_Ga", "level": "(0/-1)", "series": ["Capture at the levels of Be_Ga–In_Ga in wurtzite GaN", "Capture at the (0/-1) level of Be_Ga in wurtzite GaN, alone and with a neighbouring defect", "Capture at the (0/-1) level of In_Ga in wurtzite GaN, alone and with a neighbouring defect"], "method": "Every value is calculated by DFT, and not measured, in our plane-wave PAW DFT code. Each is under its method's name: the screened hybrid HSE06; DD-r²SCAN, which is r²SCAN with a share of 1/ε∞ = 0.184 of unscreened exact exchange; the middle-range hybrid HISS; or plain r²SCAN, whose gap is too narrow. The cell has 156 sites, on r²SCAN's lattice, with one mean-value k-point and smooth cutoffs centred on 480 eV (HSE06 and HISS) and 510 eV (DD-r²SCAN and r²SCAN). Each charge's start came from a search of many sites, shapes and spins in r²SCAN and HSE06, on an earlier build. HSE06 relaxed those starts. To find two states that a downhill path joins, one charge's structure is then given the other charge and relaxed. Each method relaxed both states at those spins, and followed each along the line through the minima, with closed shells kept unpolarised. Lower electronic states were searched for at both minima's structures, and not at the other points. The points take a looser SCF tolerance than the default, which moved a test's energy by under 0.2 meV. Where the carrier leaves its orbital on the defect, the difference of the two curves is extended as a straight line. Levels have Kumagai and Oba's correction (Phys. Rev. B 89, 195205), and count from that method's own band edges. The ions beyond the cell are added, as a second vibration that a point charge displaces, to the relaxation energies, Huang–Rhys factors, light, barriers and cross-sections. Cross-sections follow Alkauskas, Yan and Van de Walle (Phys. Rev. B 90, 075202), on each method's anharmonic curves. All take HSE06's electron–phonon coupling with the bands within 26 meV of the edge, uncorrected for the cell's charge, and a point charge's Sommerfeld factor at HSE06's harmonic mean mass. That analysis is by our own code. There is no spin–orbit coupling, dispersion term, vibrational entropy or narrowing of the gap by vibrations.", "lab_check": {"result": "This kind missed most of the marks that were set before it was compared with measurements. Only its levels passed. The figures are HSE06's, mostly for Si, Ge and GaN, and no gate oxide or silicon nitride was checked.", "levels": "Passed in HSE06 and DD-r²SCAN, and missed in the other two. 55 of 57 were found, and missed by 0.13 eV on average (10% of the gap), and by up to 0.67. DD-r²SCAN's missed by 0.13, HISS's by 0.18 and r²SCAN's by 0.28. Differences within a host missed by 0.14 eV, which is 90% of their mean size, though those over 0.2 eV had the right sign in 93% of pairs. The only three in oxides (Ga₂O₃ and ZnO) were all about 0.4 eV too shallow (34 to 71% of their depth). HSE06's gaps of GaN and AlN are 8% too narrow, and the other hybrids' 5 to 16% too wide. Oxides' gaps may be further off.", "relaxation_energies": "Missed. 20 were too large by 0.17 eV on average (53% of the measured mean), as an offset and not a factor, and the other hybrids' were larger still. In GaN about 0.07 eV of that comes from how the measured ones are defined. Changes within a host were good to 28%, and those over 0.1 eV had the right sign in 96% of pairs. Ten phonon energies were 37% too low, largely as they leave out the ions beyond the cell.", "light": "Missed. All 16 energies were too low, by 0.45 eV on average (17%; DD-r²SCAN's missed by 12% and HISS's by 11%) and by up to 1.3 in ZnO, though changes over 0.2 eV within a host all had the right sign. Ten widths in GaN were within 11% on average, but their order was unreliable.", "cross_sections": "Missed badly. 30 of 44 got a value. The 16 that release under three times their relaxation energy were off by a median factor of 10, and by up to 10⁵. The other 14 were off by a median factor of about 6,000, and by up to 10¹⁰ or more, nearly all too low, as were all 7 at attractive centres.", "barriers": "Missed. The cross-sections' own had a value for only 11, which missed by 0.02 eV on average, or as much as their size. Of the 16 classical barriers on the curves, 8 were under 0.1 eV, and the rest were 0.12 to 2.3 eV. So a high barrier or a small cross-section here doesn't show that the real capture is slow."}, "known_error": "A random sample, of 69 levels of 25 defects, was repeated in HSE06 in a cell about twice as large, at one k-point. In gaps over 2 eV the levels moved by 0.3% of the gap on average, the relaxation energies by 1.5% of their mean and the barriers by 5% of theirs. In narrower gaps those were 1.3%, 7% and 27%, the last mostly in a few cases. Cross-sections typically moved under twofold, but at worst by over 10⁵ (in Ge). By the later, fuller set of those repeats, about one in nine distances between the minima, and one in seven Huang–Rhys factors, moved by 10% or more. Searching 26 crossings in all coordinates changed their barriers by about 20% of their mean, and lowered 5 by over 0.1 eV. In a small cell, VASP's HSE06 repeated 172 sums of the two relaxation energies to 0.3% of their mean in the wider gaps, and to 0.5% in the narrower. In one more it ended in another electronic state, and was 55% higher. A barrier that rests on an extended curve is rough. Searching 61 defects again, with three times the random moves, found a lower state at 7 of their 183 stable charges (4%).", "definitions": "Q is the mass-weighted distance along the straight line from the higher charge's minimum (x = 0) to the lower's (x = 1). A charge's relaxation energy is its energy at the other's structure above its own minimum. Its phonon energy is from the cell's curvature along Q about that minimum, and its Huang–Rhys factor counts the phonons in its relaxation. A barrier on the curves is the least classical energy at which the two states meet, with the carrier at its band's edge. Tunnelling or a crossing off the line can make a real activation energy far lower, and a repulsive centre's field adds to it. Marcus's is (released − λ)²/4λ, for the mean relaxation energy λ, where the two are within twofold. A capture is inverted if it releases more than the final charge's relaxation energy. Light's energies are vertical ones, between the level and that band's edge. They're given where they lie in the gap and both charges keep the carrier on the defect, and don't show that it glows. A width is at half height, for a Gaussian. It takes one vibration along the line for all those in the cell, and so is narrower than they would give wherever soft and stiff ones both take part. A cross-section is for direct capture by many phonons alone, into one final structure, and is the coefficient over √(3kT/m), with the density-of-states mass. It leaves out capture through excited or hydrogen-like states, other vibrations, Auger capture and light, so a real one can be far larger. The carrier is taken to be in its band, though many oxides trap holes by themselves. A host's atom between the sites, with an empty site beside it, has sometimes just swung aside by about 1 Å, with its bonds whole. A small v is a vacancy.", "notes_with_values_in_HSE06_unless_they_name_another_method": ["Some of these results are doubtful; see the notes after them."], "band_gap_eV": {"HSE06": 3.21, "DD-r²SCAN": 3.69, "HISS": 4.06, "r²SCAN": 2.36}, "level_above_valence_band_eV": {"HSE06": 0.44, "DD-r²SCAN": 0.76, "HISS": 0.93, "r²SCAN": -0.04}, "distance_between_the_minima_u½Å": {"HSE06": 2.84, "DD-r²SCAN": 2.9, "HISS": 3.01, "r²SCAN": 2.39}, "longest_move_of_an_atom_Å": {"HSE06": 0.45, "DD-r²SCAN": 0.46, "HISS": 0.47, "r²SCAN": 0.39}, "part_of_each_relaxation_energy_from_ions_beyond_the_cell_eV": 0.14, "states": [{"charge": 0, "net_spin_μB": 1, "structure_in_HSE06": "One Be lies 0.46 Å from a 4-fold site of Ga, with 3 N at 1.68 to 1.72 Å. One In lies on a 4-fold site of Ga, with 4 N at 2.10 to 2.12 Å. Those two atoms are 3.19 Å apart.", "relaxation_is_a_rough_one_from_an_extended_curve_in": "HSE06, DD-r²SCAN, HISS and r²SCAN", "relaxation_energy_eV": {"HSE06": 0.87, "DD-r²SCAN": 1.06, "HISS": 1.25, "r²SCAN": 0.47}, "phonon_energy_meV": {"HSE06": 33, "DD-r²SCAN": 35, "HISS": 37, "r²SCAN": 23}, "Huang_Rhys_factor": {"HSE06": 23.0, "DD-r²SCAN": 28.0, "HISS": 32.0, "r²SCAN": 16.0}}, {"charge": -1, "net_spin_μB": 0, "structure_in_HSE06": "One Be lies on a 4-fold site of Ga, with 4 N at 1.78 to 1.85 Å. One In lies on a 4-fold site of Ga, with 4 N at 2.09 to 2.13 Å. Those two atoms are 3.15 Å apart.", "relaxation_energy_eV": {"HSE06": 1.19, "DD-r²SCAN": 1.21, "HISS": 1.25, "r²SCAN": 0.96}, "phonon_energy_meV": {"HSE06": 49, "DD-r²SCAN": 48, "HISS": 46, "r²SCAN": 50}, "Huang_Rhys_factor": {"HSE06": 23.0, "DD-r²SCAN": 24.0, "HISS": 26.0, "r²SCAN": 18.0}}], "electron_capture": {"reaction": "Be_Ga–In_Ga(0) + e⁻ → Be_Ga–In_Ga(-1)", "centre": "neutral", "energy_released_eV": {"HSE06": 2.78, "DD-r²SCAN": 2.93, "HISS": 3.13, "r²SCAN": 2.41}, "Marcus's_barrier_eV": {"HSE06": 0.74, "DD-r²SCAN": 0.71, "HISS": 0.71}, "emitted_light_eV": {"HSE06": 1.59, "DD-r²SCAN": 1.73, "HISS": 1.88, "r²SCAN": 1.45}, "its_width_at_0_K_eV": {"HSE06": 0.45, "DD-r²SCAN": 0.44, "HISS": 0.45, "r²SCAN": 0.47}, "direct_multiphonon_cross_section_at_300_K_cm²": {"HSE06": "under 1e-24", "DD-r²SCAN": "under 1e-24", "HISS": "under 1e-24", "r²SCAN": 1.7e-24}, "in_HSE06": {"coupling_eV_per_u½Å": 0.0042, "coupling_taken_at": "Be_Ga–In_Ga(0)", "Sommerfeld_factor_at_300_K": 1.0}}, "hole_capture": {"reaction": "Be_Ga–In_Ga(-1) + h⁺ → Be_Ga–In_Ga(0)", "centre": "attractive", "energy_released_eV": {"HSE06": 0.44, "DD-r²SCAN": 0.76, "HISS": 0.93, "r²SCAN": -0.04}, "barrier_rests_on_an_extended_curve_in": "HSE06, DD-r²SCAN, HISS and r²SCAN", "barrier_on_the_curves_eV": {"HSE06": 0.08, "DD-r²SCAN": 0.03, "HISS": 0.04}, "Marcus's_barrier_eV": {"HSE06": 0.09, "DD-r²SCAN": 0.03, "HISS": 0.02}, "absorbed_light_that_frees_the_carrier_eV": {"HSE06": 1.62, "DD-r²SCAN": 1.96, "HISS": 2.18, "r²SCAN": 0.92}, "doubts_on_the_cross_section": "The coupling along the line is very weak, as it is where symmetry forbids it, so other vibrations, or a band just past the edge, may carry the capture. An attractive centre often captures much faster through its hydrogen-like states.", "direct_multiphonon_cross_section_at_300_K_cm²": {"HSE06": 1.2e-16, "DD-r²SCAN": 6.8e-16, "HISS": 6.9e-16, "r²SCAN": 2.8e-18}, "its_range_among_the_hybrids_in_decades": 0.8, "in_HSE06": {"coupling_eV_per_u½Å": 0.0027, "coupling_taken_at": "Be_Ga–In_Ga(0)", "Sommerfeld_factor_at_300_K": 12.0, "coefficient_at_300_K_cm³_per_s": 1.2e-09, "cross_section_cm²": {"150 K": 9.5e-17, "450 K": 1.4e-16}, "its_activation_energy_near_300_K_eV": 0.01}}, "agreement_between_methods": {"the_level_lies": {"in the gap's lower half": "HSE06, DD-r²SCAN and HISS", "outside the gap": "r²SCAN"}, "the_lower_barrier_on_the_curves_is": {"the hole's": "HSE06, DD-r²SCAN, HISS and r²SCAN"}, "the_electron's_capture_is": {"inverted": "HSE06, DD-r²SCAN, HISS and r²SCAN"}, "the_hole's_capture_is": {"not inverted": "HSE06, DD-r²SCAN, HISS and r²SCAN"}, "range_of_λ_among_the_hybrids_as_percent_of_its_mean": 20}, "atoms_in_HSE06": {"orbital_that_takes_the_carrier": "By Löwdin's projections at x = 0.5 and one k-point, which can make like atoms differ, it has 51% on N7 (mostly p), and 8% on the half of the atoms that is furthest from the defect.", "bonds_and_near_distances_that_change_most_Å_from_0_to_-1": ["N7–Be1 2.672 → 1.854", "N3–Be1 1.724 → 1.849", "N2–Be1 1.695 → 1.805", "N1–Be1 1.682 → 1.781", "Ga1–N3 1.972 → 1.941", "Ga3–N8 1.954 → 1.983"], "columns": "atom | place at x = 0, in Å from the defect's middle | move to x = 1, in Å | moments at x = 0 and 1, in μB | Bader charges likewise", "nearest_atoms": ["Be1 | -0.80 -1.37 -0.22 | 0.00 0.02 0.45 | 0.01 0.00 | 1.72 1.72", "N1 | -0.89 0.30 -0.44 | 0.00 0.01 0.03 | 0.02 0.00 | -1.82 -1.77", "N2 | -2.25 -2.21 -0.39 | -0.01 0.00 0.03 | 0.01 0.00 | -1.85 -1.80", "N3 | 0.72 -2.18 -0.39 | 0.03 -0.01 0.02 | 0.02 0.00 | -1.85 -1.79", "N4 | 2.56 0.44 -0.45 | 0.00 0.00 0.00 | 0.00 0.00 | -1.67 -1.67", "N5 | 0.84 1.44 2.34 | 0.00 -0.01 0.00 | 0.00 0.00 | -1.67 -1.68", "N6 | 0.83 3.38 -0.44 | 0.00 0.01 0.00 | 0.00 0.00 | -1.67 -1.67", "N7 | -0.76 -1.32 2.45 | 0.00 0.00 -0.37 | 0.70 0.00 | -1.27 -1.79", "Ga1 | 0.83 -2.24 -2.35 | -0.02 0.01 0.05 | 0.00 0.00 | 1.68 1.68", "Ga2 | -0.77 0.56 2.89 | 0.00 -0.10 -0.07 | 0.02 0.00 | 1.69 1.68", "Ga3 | 0.89 -2.27 2.84 | -0.09 0.05 -0.07 | 0.02 0.00 | 1.69 1.68", "N8 | 0.84 -2.25 4.80 | -0.01 0.01 -0.04 | 0.04 0.00 | -1.68 -1.69"]}, "curves_in_HSE06": {"columns": "x | Q in u½Å | the cell's energy in eV above its own minimum, of Be_Ga–In_Ga(0) | of Be_Ga–In_Ga(-1). Brackets mark a point that the curve leaves out, as one charge's electrons are changing their state there or before it, and a dash one that wasn't obtained.", "points": ["-1.46 | -4.13 | 2.598 | 5.127", "-1.07 | -3.05 | 1.400 | 3.725", "-0.71 | -2.02 | 0.607 | 2.625", "-0.39 | -1.10 | 0.175 | 1.811", "0.00 | 0.00 | 0.000 | 1.042", "0.25 | 0.71 | 0.062 | 0.653", "0.50 | 1.42 | 0.207 | 0.337", "0.75 | 2.13 | (0.294) | 0.103", "1.00 | 2.84 | (0.254) | 0.000", "1.31 | 3.71 | (0.532) | 0.303", "1.42 | 4.02 | (0.854) | 0.639", "1.56 | 4.43 | (1.666) | 1.476", "1.68 | 4.78 | (2.858) | 2.695"]}, "host_crystal": {"primitive_cell_Å": ["3.1839 0.0000 0.0000", "-1.5920 2.7574 0.0000", "0.0000 0.0000 5.1846"], "supercell_matrix": [[3, -1, 1], [-2, -3, 2], [1, -2, -2]], "nearest_image_Å": 12.6, "means_over_directions_in_r²SCAN": {"optical_permittivity": 5.43, "static_permittivity": 9.95, "mean_longitudinal_optical_phonon_meV": 91}, "masses_of_one_band_and_valley_in_HSE06": {"electron": {"density_of_states": 0.2, "harmonic_mean": 0.2}, "hole": {"density_of_states": 1.4, "harmonic_mean": 0.51}}}, "notes_on_the_results": {"notes_with_values_in_HSE06_unless_they_name_another_method": ["In r²SCAN the level lies outside the gap, so one of the two charges would give up its carrier to a band."]}, "run_times": ["HSE06 relaxation and search for lower electronic states in our DFT code, 3 runs (156 atoms): 19 to 27 s each on one H100.", "HSE06 in our DFT code: both charges' relaxations, the points of both curves, and the searches for lower electronic states (156 atoms): 177 s on one H100.", "HSE06 relaxation of the perfect supercell, and band edges in the primitive cell, in our DFT code (156 atoms): 19 s on one H200.", "HSE06 electron–phonon couplings with the band edges in our DFT code (156 atoms): 86 s on one H100.", "DD-r²SCAN in our DFT code: both charges' relaxations, the points of both curves, and the searches for lower electronic states (156 atoms): 219 s on one H100.", "DD-r²SCAN relaxation of the perfect supercell, and band edges in the primitive cell, in our DFT code (156 atoms): 17 s on one H200.", "HISS in our DFT code: both charges' relaxations, the points of both curves, and the searches for lower electronic states (156 atoms): 266 s on one H100.", "HISS relaxation of the perfect supercell, and band edges in the primitive cell, in our DFT code (156 atoms): 28 s on one H200.", "r²SCAN in our DFT code: both charges' relaxations, the points of both curves, and the searches for lower electronic states (156 atoms): 945 s on 32 vCPUs (AMD EPYC 9755).", "r²SCAN relaxation of the perfect supercell, and band edges in the primitive cell, in our DFT code (156 atoms): 12 s on one H200."]}